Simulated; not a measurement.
{"formula": "CaCuAu", "space_group": "C2/m", "property": "Mössbauer parameters", "of": {"nucleus": "197Au"}, "method": {"name": "r²SCAN", "program": "dft", "known_error": "Those of linear gold(I) were 11 to 38% too small, and those of square-planar gold(III) up to 1.9 mm/s off, most of all where the measured one is near zero."}, "notes": ["Spin–orbit coupling is left out, which can move the gradients at and beside Au. In our tests it moved some heavy elements' by next to nothing, and Bi's in Bi₂Se₃ by over half.", "The line was fitted to shifts from −1.47 to +2.45 mm/s, so one outside that range may be further off."], "values": {"sites": {"Au": {"isomer_shift_mm_per_s": null, "quadrupole_splitting_mm_per_s": 1.46, "Vzz_1e21_V_per_m2": 13.6, "asymmetry": 0.25, "Vzz_axis": "at 80° to its shortest bond (to Cu)"}}}, "structure": {"cell": {"a": 10.467, "b": 4.427, "c": 7.064, "beta": 132.42}, "sites": [["Ca", "4i", 0.0471, 0, 0.2939], ["Cu", "4i", 0.3513, 0, 0.2963], ["Au", "4i", 0.3226, 0, 0.877]], "relaxed_in": "r²SCAN", "starting_structure": "a calculated one from the Alexandria database"}, "ground_state": {"method": "r²SCAN", "program": "dft", "energy_above_hull_meV_per_atom": 73, "magnetic_order": "none"}, "notes_on_the_results": {"notes": ["The parameters are for atoms at rest. Velocities are for the γ ray of 77.3 keV. The splitting has the sign of eQVzz, for the ground level's tabulated quadrupole moment Q of +547 mb (Stone, IAEA, INDC(NDS)-0833, 2021).", "At Au the isomer shift comes out as +5.59 mm/s.", "By Löwdin's projections in the DFT code, Au's d orbitals hold 9.73 electrons, and dxy + dx²−y² − (dxz + dyz)/2 − dz² is 0.00, with z along the axis of Vzz. These counts move charge from anions to cations, so they compare only between sites with like neighbours, and to about 0.03 electron. A positive imbalance makes Vzz more positive, but uneven p orbitals, which aren't counted, often outweigh it.", "The isomer shift is against a source in Pt, from the density at the nucleus by a straight line that is fitted to the measured shifts of 12 sites. It misses those by nearly a fifth of their range, so the shift isn't given as a value."]}, "run_times": {"this_property": ["r²SCAN single point with electric field gradients (6 atoms, 3,456 k-points): 23 s on 16 vCPUs (AMD EPYC).", "r²SCAN single point with electric field gradients on a coarser k-mesh as a check (6 atoms, 1,728 k-points): 67 s on 4 vCPUs (Intel Xeon).", "r²SCAN single point (6 atoms, 768 k-points): 38 s on 4 vCPUs (AMD EPYC).", "Together these used 13 vCPU-minutes."]}}